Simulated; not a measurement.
{"formula": "Cu2ZrSe2S", "space_group": "C2/m", "property": "relaxed structure and formation energy", "method": {"name": "r²SCAN", "program": "dft", "known_error": "On compounds other than oxides and halides in our tests, it missed measured formation enthalpies by 0.06 eV per atom and volumes by 1.6% on average. Its competing phases and elements may have used any of our builds. Put on one zero, their energies agreed within 0.13 meV per atom in nine of ten, but about one magnetic run in fifty ended in another state."}, "notes": ["A learned potential took the relaxation's first steps, and DFT finished it. No distortion of lower symmetry was looked for, except any that an order of spins or orbitals brings, so the crystal may be unstable against one.", "The hull is built from a list of measured and predicted phases of these elements, in the same method. Most of those were relaxed by a learned potential and then loosely by DFT, which in a few left the potential's cell as it was.", "In our tests the cohesive energies of 22 transition metals missed by 0.4 eV per atom on average, and a compound carries its elements' errors in proportion.", "A label such as Cu1 counts that element's sites, in the structure's order.", "Our list of phases has no other structure of this formula, so none was compared.", "r²SCAN puts Cu's and Ag's filled d levels too high, so such a compound's gap is typically 0.6 to 1.1 eV too narrow, and can close."], "caution": "Some of these results are doubtful; see the notes after them.", "structure": {"cell": {"a": 18.924, "b": 3.849, "c": 6.81, "beta": 96.5}, "sites": [["Cu", "4i", 0.0419, 0, 0.1677], ["Cu", "4i", 0.2906, 0, 0.5628], ["Zr", "4i", 0.3558, 0, 0.9564], ["Se", "4i", 0.2459, 0, 0.2183], ["Se", "4i", 0.4182, 0, 0.6383], ["S", "4i", 0.083, 0, 0.8566]], "relaxed_in": "r²SCAN", "before_relaxation": {"source": "a calculated one from the Open Quantum Materials Database", "space_group": "C2/m", "cell": {"a": 19.112, "b": 3.87, "c": 6.844, "beta": 96.89}, "sites": [["Cu", "4i", 0.0427, 0, 0.1643], ["Cu", "4i", 0.2901, 0, 0.5655], ["Zr", "4i", 0.3566, 0, 0.9604], ["Se", "4i", 0.2457, 0, 0.2156], ["Se", "4i", 0.4177, 0, 0.6401], ["S", "4i", 0.0823, 0, 0.8508]]}}, "values": {"formation_energy_eV_per_atom": -0.941, "energy_above_hull_meV_per_atom": 0, "cohesive_energy_eV_per_atom": 4.52, "band_gap_eV": 0.65, "gap_is_direct": false, "least_direct_gap_eV": 0.79, "density_g_per_cm3": 5.5, "volume_Å3_per_atom": 20.54, "magnetic_order": "none", "dimensions_of_bonding": 3, "is_polar": false, "nearest_neighbours_Å": {"Cu–S": 2.34, "Cu–Se": 2.4, "Zr–S": 2.52}, "neighbours": {"Cu1": "2 S at 2.34 and 2.35 Å, 2 Se at 2.41 Å, 1 Cu at 2.63 Å and 2 Zr at 2.92 Å [CuS₂Se₂ tetrahedron, angles 106 to 112°]", "Cu2": "4 Se (1 at 2.40, 1 at 2.41 and 2 at 2.58 Å), 2 Cu at 2.55 Å and 1 Zr at 2.82 Å [CuSe₄ tetrahedron, angles 97 to 119°]", "Zr": "2 S at 2.52 Å, 4 Se (1 at 2.58, 2 at 2.88 and 1 at 2.89 Å) and 3 Cu (1 at 2.82 and 2 at 2.92 Å) [ZrS₂Se₄ octahedron, uneven bonds, angles 76 to 101°]", "Se1": "3 Cu (1 at 2.40 and 2 at 2.58 Å) and 3 Zr (2 at 2.88 and 1 at 2.89 Å)", "Se2": "3 Cu at 2.41 Å and 1 Zr at 2.58 Å", "S": "2 Cu at 2.34 and 2.35 Å and 2 Zr at 2.52 Å"}, "shortest_distances_of_other_pairs_Å": {"Zr–Zr": 3.85}, "lowest_mixture_of_other_formulas": [{"formula": "Cu2ZrSe3", "space_group": "C2/m", "share_of_atoms": 0.5, "formation_energy_eV_per_atom": -0.888, "structure_is_by_analogy": true}, {"formula": "Cu2ZrSeS2", "space_group": "C2/m", "share_of_atoms": 0.5, "formation_energy_eV_per_atom": -0.985, "structure_is_from": "OQMD"}], "energy_above_that_mixture_meV_per_atom": -5}, "notes_on_the_results": {"notes": ["With a gap as narrow as this crystal's, r²SCAN can put the wrong valley lowest, as it does in Ge.", "Through its 2 Se and 2 S, Cu1 shares edges with 1 Cu and 2 Zr, and corners with 4 Cu (Cu–Se–Cu 106 to 111°) and 2 Zr. Through its 4 Se, Cu2 shares a face with 1 Zr, edges with 2 Cu, and corners with 4 Cu (Cu–Se–Cu 97 to 111°) and 7 Zr. Through its 4 Se and 2 S, Zr shares a face with 1 Cu, edges with 2 Cu and 4 Zr, and corners with 9 Cu.", "The formation energy is relative to fcc Cu, ω-Zr (lower in r²SCAN than its usual form), trigonal Se and orthorhombic S₈.", "The relaxed crystal is itself among the listed phases, one from OQMD.", "No moments survive from a start with parallel spins.", "The band gap is indirect, from Γ to the zone-boundary point k = (0, 0, 0.5). The least direct gap lies at the zone-boundary point k = (0, 0, 0.5). Here k is in the reciprocal axes of the conventional cell."]}, "run_times": {"relaxation_and_ground_state": ["The learned potential PET-MAD, first guess at the structure, which DFT may not use (12 atoms): 13 s on 4 vCPUs (Intel Xeon).", "r²SCAN single point, 2 runs (12 atoms): 15 s (36 k-points, spin-polarised) and 64 s (160 k-points) on 4 vCPUs.", "r²SCAN relaxation (12 atoms, 100 k-points, 6 steps): 12 s on 16 vCPUs (AMD EPYC).", "r²SCAN single point with band energies (12 atoms, 135 k-points, bands at 138 k-points): 14 s on 16 vCPUs (AMD EPYC).", "r²SCAN single point with band energies (12 atoms, 135 k-points, bands at 10 k-points): 19 s on 4 vCPUs (AMD EPYC).", "Together these used 14 vCPU-minutes."]}}